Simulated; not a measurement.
{"film": "Mo", "face": "Mo(110)", "precursor": "Mo(CH2CHCHCH2)3", "co_reactants": ["N2H4"], "about": "A calculated cycle of thermal atomic layer deposition (ALD), in growth on one face of the film itself, so it says nothing of nucleation on another material. Its values are calculated, and use a measurement only where they say so. The precursor and the process may never have been tried, and volatility wasn't calculated. * marks an adsorbed species, (g) a gas and (s) a solid. Formulas show which atoms are joined, and no multiple bonds.", "caveat": "In rev-vdW-DF2's tests of this slab with Cl, CO and an adatom, a finer k-mesh than the energies' moved an energy of adsorption by up to 0.03 eV (1.5%), a wider cell (where the site was the same) by 0.02 eV (0.8%), and more held layers by 0.02 eV (0.9%), where the percentages are of those energies' mean size.", "series": ["Thermal ALD on Mo(110) with N2H4, in which the metal's precursor changes", "Thermal ALD on Mo(110) from Mo(CH2CHCHCH2)3, in which the co-reactant changes", "Thermal ALD from Mo(CH2CHCHCH2)3 and N2H4, in which the film or its face changes"], "conditions": "Mo(CH2CHCHCH2)3 at 10 Pa for 2 s, then N2H4 at 100 Pa for 10 s, each followed by 5 s in vacuum.", "method": {"slab": "The slab was cut from the crystal at rev-vdW-DF2's lattice (a = 3.149 Å), and is 6.7 Å thick, with its lowest 50% of atoms held.", "dft": "Plane-wave PAW DFT in our DFT code. Each adsorbed fragment and each step was calculated alone on a slab about 11 to 14 Å wide. Learned potentials proposed poses and paths, and rev-vdW-DF2 gave the structures and the adsorbates' harmonic vibrations. r²SCAN+rVV10, optB88-vdW and RPBE are single points on those. optB88-vdW is close kin to rev-vdW-DF2, so their agreement shows little. RPBE has no dispersion, and can leave a molecule unbound on those structures, which acts as a false barrier to its landing, so its kinetics means little for bulky precursors.", "network": "The steps were listed by rule: the loss of each ligand, the scissions of small fragments, chosen transfers of H and of ligands, and the ways to volatile products. A step outside that list may be faster. A metal complex or silane that any of our cycles doses is taken only in the pose in which it lands, even where a step makes it on the face. Some have a form that is lower by 0.2 to about 2 eV, so such a step can be far too slow. A larger ligand breaks down only by the one or two routes that a rough search with the learned potential PET-MAD found easiest, and takes H in one order. That choice matters: for one Ru precursor, adding other cycles' carbon fragments cut the growth 7 to 600 times, and the precursor's own deposition thousands of times.", "rates": "Harmonic transition-state theory, on the adsorbates' own modes less a saddle's lowest, with those under 50 cm⁻¹ raised to that, and ideal gases with their full entropy. There's no tunnelling, and equivalent paths count once. Diffusion and a molecule's landing in its adsorbed state are assumed to have no barrier. An atom joins or leaves a solid, with no barrier, as a bare adatom. On a flat face a lone one usually lies well above the solid, so the last ligand may leave more easily at a real step or island. A metal atom can also do so with one of the face's O, as at a kink, and in a further run with one halogen. Either can give etching, which may or may not be real. Where DFT's layers of a compound film's own elements, or of Al or Zn, gather into islands, atoms also pass straight between those and the solids, which can speed etching as well as growth, though a step's values are a lone adatom's. Other atoms first have to leave theirs.", "simulation": "Our own mean-field rate equations, with 15 sites a nm² and nothing fitted to measurements, ran from the clean face for up to 100 cycles. Residues can go on building up for thousands, so even a growth that isn't marked as still changing may later fall, or stop. By-products never return, one with a metal, Si or B but no C or H leaves no faster than its vapour pressure in that functional allows (where it isn't also a reactant, and the calculated solids and 100 Pa of O2 can make it up; RPBE's is often many powers of ten above the others', and can give false etching), and the face keeps its structure. In a cycle, residues stay on top and block the face, and a solid that their chemical potentials favour is only noted. The precursor was also run by itself, on the steps that all its cycles on this face share, and once more with its metal's carbides, nitrides, oxides and phosphides free to grow and one atomic layer of the film within reach. Any carbon of its own can also become graphite, with no barrier, in a third such run, and in no other. In those three its own O, and its N except on a nitride, are crowded as its other fragments are. No other solid has a surface of its own, so the model can miss the growth of an oxide that ends a real window. The cycles ended sooner only where they repeated exactly, or were very slow to integrate. Any others are marked as still changing if their deposit varied by over 5% plus 0.005 atoms a nm² in the last 30, unless they swing. A swing's mean can depend on the time steps. Bare foreign adatoms that are under 1e-20 a site name no solid, unless the face also holds islands of them, or bare carbon chains.", "crowding": "A fragment's binding weakens as in DFT's layers of it, or of one with the same two or more atoms other than H, and steeply beyond the densest, which a small cell can make too sharp for a large ligand. Any other, and NH3, is raised by the layer's spreading pressure times its van der Waals footprint, and if it's volatile by at most its binding. Any attraction in DFT's layers is left out, unless single atoms gather into islands. A gas with a calculated vapour pressure counts as volatile above 1e-4 Pa, a sharp switch that can itself start or stop the growth. Only this cycle's own layers lend their curves, so another cycle on this face may crowd the same fragment differently. A molecule that may lie on top of the layer takes almost no room, so one that evaporates slowly can pile up past a layer. A metal complex's saddle is raised as its reactants are, and any other by the mean of its two sides. There are no hydrogen bonds between unlike species, so NH3 and H2O are hindered too much. In 5678 of our rev-vdW-DF2 calculations of a fragment or a saddle in a layer of another, made after this rule was chosen, the mean rise was 0.52 eV, and 0.80 eV by this rule, whose mean error was 0.50 eV (77% of the rises' mean size). 40% of those layers were of O, CO, Cl or F, and 75% on pure metals. A full layer can jam, since a step's products need their whole size in it, which can give a false lack of growth. Growth can be very sensitive to those sizes: making one residue 7% smaller cut one cycle's a hundredfold, and giving fragments that differ only in H their own sizes, in place of one, moved some onsets by over 200 K, in several functionals alike. The model also assumes that H crowds only H, that bare metal atoms crowd only each other, that a co-reactant's own O, N, halogen, Si, B, Al or Zn species crowd only each other (but for O beside a halide or oxide precursor), and that all the rest crowd each other. In DFT's layers those groups do crowd each other. The assumption stands in for a real layer's defects and for reactions on top of it, so the groups' amounts can add up to more than a real face holds. One further run has a single group. Where a layer was calculated in two cells, and its lone fragment binds more strongly in the wider one than in the narrower, that gain is left out, as is any smaller repulsion."}, "checks_against_measurements": ["This model missed our pass mark against published processes (70% of each outcome right, and temperatures within 50 K, better than guessing their median and 75% in order). So did an earlier version, whose cases guided its changes. It ran at its own doses, on flat faces, and is fitted to no case, but wasn't built blind to any. Growth counted, self-limited or not, at any temperature that the paper tried, unless one foreign solid stayed favoured. The figures are rev-vdW-DF2's. Its new cases are too few for a pass. Of 6 processes that grew the metal, it grew it in 3, but all of those are just old cases with one more dose. In 6 that grew an oxide or a nitride, it grew no metal, but nothing else either. For 7 precursors, its temperatures of decomposition were a mean 219 K from the published ones (42% of the absolute temperature; +162 K with its sign), or 120 K (23%; +40 K) if their carbon can become graphite, against 85 K for guessing their median. Many of the published ones are only upper bounds, and one is disputed. On the old cases, which are no test of the changes, it grew the metal in 19 of the 24 that did (RPBE in 4, and rev-vdW-DF2 in 2 if every adsorbate crowds every other), and wrongly in 3 of the 11 that didn't. It was off by 78 K (16%; +58 K) in 18 lowest reported temperatures of growth, against 47 K for guessing, and by 267 K (50%; +255 K) in 8 of decomposition, or 126 K (24%; +37 K) with graphite, against 86 K. Temperatures outside 50 to 650 °C count as those ends, and without graphite 9 of the 15 precursors didn't decompose below 650 °C. Most of the processes that grew the metal burn the ligands of Ru, Rh or Ir, and none confirms the model's growth from a chloride, or of a silicide or an aluminide.", "Against the tabulated enthalpies of 26 whole reactions of 12 precursors (halides, carbonyls and RuO₄), for each molecule of precursor, the mean absolute error was 1.57 eV (47% of the mean size) in rev-vdW-DF2, 1.59 (47%) in r²SCAN+rVV10, 1.94 (57%) in optB88-vdW and 1.76 (52%) in RPBE. Every one was too far uphill in every method, so the methods' spread doesn't show this error. VASP repeated three of them in all but RPBE, and was a further 0.05 to 0.36 eV uphill (2% to 13% of the error). In rev-vdW-DF2, 93 differences between them of over 0.3 eV (5.1 on average) were 15% off, and 95% had the right sign. So rev-vdW-DF2 missed our pass mark (0.5 eV and 15%). For 3 that burn two precursors' ligands, the mean absolute error was 5.53 eV (8.9% of the mean size) in rev-vdW-DF2, 4.46 (7.1%) in r²SCAN+rVV10, 5.67 (9.1%) in optB88-vdW and 4.88 (7.8%) in RPBE. So rev-vdW-DF2 missed our pass mark (the same).", "Against 15 barriers of small molecules on Ru, Rh, Ir and NiAl, derived from measurements (three are those of functionals that match molecular beams, one of them RPBE), the mean absolute error was 0.41 eV (46% of the mean size) in rev-vdW-DF2, 0.50 (55%) in r²SCAN+rVV10, 0.35 (39%) in optB88-vdW and 0.16 (18%) in RPBE. On average rev-vdW-DF2 put the 7 from the gas 0.56 eV (77%) too low, the 5 splittings on the surface 0.29 eV (31%) too low and the 3 recombinations 0.28 eV (22%) too high. In rev-vdW-DF2, 29 differences between them of over 0.2 eV (0.87 on average) were 58% off, and 86% had the right sign. So rev-vdW-DF2 missed our pass mark (0.2 eV and 25%, with differences under 50% off and 85% right in sign). RPBE met it. Trends between faces are barely tested. No measured case had a halogen, a precursor or a large ligand, or was on Mo or a silicide.", "Against 9 binding energies of H, O and small molecules on Ru, Rh and Ir, derived from measurements, the mean absolute error was 0.33 eV (29% of the mean size) in rev-vdW-DF2, 0.49 (43%) in r²SCAN+rVV10, 0.33 (29%) in optB88-vdW and 0.29 (25%) in RPBE. In rev-vdW-DF2, all of them were too strong. RPBE's error is mostly that of NH₃ and two alkanes, which it binds too weakly or not at all. In rev-vdW-DF2, 7 differences between them of over 0.2 eV (0.61 on average) were 25% off, and 100% had the right sign. So rev-vdW-DF2 missed our pass mark (0.2 eV and 25%, with differences under 50% off and 85% right in sign). Trends between faces are barely tested. No measured case had a halogen, a precursor or a large ligand, or was on Mo or a compound."], "this_network": {"fragments": 44, "steps": {"with a saddle": 62, "with an estimated top": 2}, "layers": 12}, "how_steps_are_given": "Each functional's list is the reaction energy and the barrier (electronic, in eV), and log10 of the rate constant per second at 200, 300 and 400 °C. All are for the bare face, and count from reactants that lie apart, so crowding changes them. A rate is the constant times each reactant's coverage, and a landing's is for one site at its dose's pressure. The bonds and the prefactor are rev-vdW-DF2's, and the prefactor goes with the electronic barrier at 300 °C. The lists of fastest steps rank only scissions, chosen transfers and desorption, and not additions or most other reverse steps, which may be faster.", "cycle": {"simulation": "rev-vdW-DF2's at 400 °C", "outcome": "self-limited growth, with solid C favoured", "its last cycle's balance for each Mo atom, to two figures, without traces but with side reactions, which an endless supply of gas can make huge": "Mo(CH2CHCHCH2)3(g) + 16 N2H4(g) → Mo(s) + 0.66 CH2CHCHCH2(g) + 9.3 HCN(g) + 34 H2(g) + 11 N2(g)", "route": "One closed route along that cycle's net flows, for one unit of Mo. Others run beside it, so its net reaction needn't be the balance.", "net": {"reaction": "Mo(CH2CHCHCH2)3(g) + 6 N2H4(g) → Mo(s) + 12 HCN(g) + 15 H2(g)", "electronic energy, and free energy at 200, 300 and 400 °C with each gas at 1 bar, in eV": {"rev-vdW-DF2": [13.23, -4.2, -7.01, -9.85], "r²SCAN+rVV10": [15.26, -2.17, -4.98, -7.82], "optB88-vdW": [12.08, -5.35, -8.15, -11.0], "RPBE": [10.45, -6.98, -9.79, -12.63]}, "agreement": "The functionals agree on the sign at 300 °C, where they differ by up to 4.81 eV, or 64% of its mean size.", "by_other_methods": {"about": "Enthalpy at 298 K, partly from measurement. The gases and the solid's free atoms are in each method, in Gaussians, with rev-vdW-DF2's vibrations. The atoms condense by their elements' measured enthalpies of sublimation (CRC Handbook, 2000), and a compound forms from its elements in rev-vdW-DF2. It has no spin–orbit coupling, whose lowering of a heavy atom would put deposition further downhill. No rate or simulation uses it. Against the tabulated enthalpies of 12 reductions of gaseous halides and oxides by H₂, the mean absolute error was 0.46 eV (20% of the mean size) in ωB97M-V, 0.55 (23%) in ωB97M(2) and 0.35 (15%) in CCSD(T). So ωB97M-V missed our pass mark (0.5 eV and 15%). On the 26 reactions by which the slabs' methods were checked, the mean absolute error was 0.72 eV (21% of the mean size) in ωB97M-V, 0.85 (25%) in ωB97M(2) and 0.32 (9.4%) in CCSD(T). On the 3 that burn ligands, the mean absolute error was 1.68 eV (2.7% of the mean size) in ωB97M-V, 1.68 (2.7%) in ωB97M(2) and 0.32 (2.1%) in CCSD(T) (on the 1 that gave a value). No scored case had Rh or Ir.", "enthalpy_at_25_°C_eV": {"CCSD(T)": 6.57, "ωB97M-V": 7.92, "ωB97M(2)": 7.52}}}, "doses": [{"dose": "Mo(CH2CHCHCH2)3", "sum": "Mo(CH2CHCHCH2)3(g) → Mo(s) + 9 H2(g) + 6 C2*", "steps": [{"step": "Mo(CH2CHCHCH2)3(g) → Mo(CH2CHCHCH2)3*", "rev-vdW-DF2": [-6.94, 0.0, 3.7, 3.7, 3.6], "r²SCAN+rVV10": [-7.72, 0.0, 3.7, 3.7, 3.6], "optB88-vdW": [-6.38, 0.0, 3.7, 3.7, 3.6], "RPBE": [-3.65, 0.0, 3.7, 3.7, 3.6]}, {"step": "Mo(CH2CHCHCH2)3* → Mo(CH2CHCHCH2)2(CH2CHCCH2)* + H*", "rev-vdW-DF2": [-0.38, 0.52, 9.1, 9.9, 10.4], "r²SCAN+rVV10": [-0.42, 0.56, 8.7, 9.5, 10.1], "optB88-vdW": [-0.37, 0.55, 8.8, 9.6, 10.2], "RPBE": [-0.36, 0.55, 8.7, 9.6, 10.2], "bonds_at_the_saddle": "C–H 1.65 Å", "log10_prefactor": 14.4}, {"step": "Mo(CH2CHCHCH2)2(CH2CHCCH2)* → Mo(CH2CHCHCH2)2* + CH2CHCCH2*", "rev-vdW-DF2": [-0.36, 0.3, 10.4, 10.9, 11.2], "r²SCAN+rVV10": [-0.39, 0.3, 10.4, 10.9, 11.2], "optB88-vdW": [-0.43, 0.33, 10.1, 10.6, 11.0], "RPBE": [-0.52, 0.31, 10.3, 10.8, 11.1], "bonds_at_the_saddle": "Mo–C 3.28 Å", "log10_prefactor": 13.5}, {"step": "Mo(CH2CHCHCH2)2* → Mo(CH2CHCHCH2)(CH2CHCCH2)* + H*", "rev-vdW-DF2": [-0.32, 0.59, 8.1, 9.0, 9.6], "r²SCAN+rVV10": [-0.41, 0.62, 7.7, 8.7, 9.4], "optB88-vdW": [-0.28, 0.63, 7.7, 8.6, 9.3], "RPBE": [-0.23, 0.64, 7.5, 8.5, 9.2], "bonds_at_the_saddle": "C–H 1.67 Å", "log10_prefactor": 14.1}, {"step": "Mo(CH2CHCHCH2)(CH2CHCCH2)* → Mo(CH2CHCHCH2)* + CH2CHCCH2*", "rev-vdW-DF2": [-0.36, 0.72, 5.9, 7.2, 8.2], "r²SCAN+rVV10": [-0.39, 0.86, 4.4, 6.0, 7.2], "optB88-vdW": [-0.34, 0.63, 6.8, 8.0, 8.9], "RPBE": [-0.48, 0.67, 6.5, 7.7, 8.6], "bonds_at_the_saddle": "Mo–C 2.54 Å", "log10_prefactor": 13.6}, {"step": "Mo(CH2CHCHCH2)* → Mo(CH2CHCCH2)* + H*", "rev-vdW-DF2": [-0.16, 0.9, 5.3, 6.8, 7.8], "r²SCAN+rVV10": [-0.2, 0.96, 4.7, 6.3, 7.4], "optB88-vdW": [-0.14, 0.92, 5.1, 6.7, 7.7], "RPBE": [-0.09, 0.88, 5.5, 7.0, 8.0], "bonds_at_the_saddle": "C–H 1.66 Å", "log10_prefactor": 14.7}, {"step": "Mo(CH2CHCCH2)* → Mo* + CH2CHCCH2*", "rev-vdW-DF2": [-0.35, 0.26, 9.5, 10.0, 10.3], "r²SCAN+rVV10": [-0.37, 0.26, 9.5, 10.0, 10.3], "optB88-vdW": [-0.37, 0.22, 9.9, 10.3, 10.6], "RPBE": [-0.44, 0.19, 10.3, 10.6, 10.9], "bonds_at_the_saddle": "Mo–C 3.82 Å", "log10_prefactor": 12.3}, {"step": "CH2CHCCH2* → CH2CHCCH* + H*", "times": "3", "rev-vdW-DF2": [-0.73, 0.28, 11.3, 11.6, 11.9], "r²SCAN+rVV10": [-0.81, 0.28, 11.3, 11.6, 11.9], "optB88-vdW": [-0.67, 0.34, 10.6, 11.1, 11.5], "RPBE": [-0.69, 0.31, 11.0, 11.4, 11.7], "bonds_at_the_saddle": "C–H 1.49 Å", "log10_prefactor": 14.1}, {"step": "CH2CHCCH* → CHCHCCH* + H*", "times": "3", "rev-vdW-DF2": [-0.33, 0.51, 9.1, 9.9, 10.4], "r²SCAN+rVV10": [-0.38, 0.54, 8.8, 9.6, 10.2], "optB88-vdW": [-0.33, 0.54, 8.7, 9.5, 10.1], "RPBE": [-0.28, 0.55, 8.7, 9.5, 10.1], "bonds_at_the_saddle": "C–H 1.61 Å", "log10_prefactor": 14.3}, {"step": "CHCHCCH* → C2H2* + CHC*", "times": "3", "rev-vdW-DF2": [-0.95, 0.41, 8.9, 9.6, 10.1], "r²SCAN+rVV10": [-1.09, 0.4, 9.0, 9.7, 10.2], "optB88-vdW": [-0.95, 0.46, 8.4, 9.2, 9.8], "RPBE": [-0.97, 0.46, 8.4, 9.2, 9.8], "bonds_at_the_saddle": "C–C 1.85 Å", "log10_prefactor": 13.2}, {"step": "C2H2* → CHC* + H*", "times": "3", "rev-vdW-DF2": [-0.03, 1.07, 3.5, 5.3, 6.5], "r²SCAN+rVV10": [-0.08, 1.12, 3.0, 4.8, 6.1], "optB88-vdW": [-0.01, 1.1, 3.2, 5.0, 6.3], "RPBE": [0.01, 1.12, 3.0, 4.9, 6.2], "bonds_at_the_saddle": "C–H 1.69 Å", "log10_prefactor": 14.7}, {"step": "CHC* → C2* + H*", "times": "6", "rev-vdW-DF2": [-0.15, 1.0, 3.8, 5.5, 6.6], "r²SCAN+rVV10": [-0.21, 1.02, 3.6, 5.3, 6.5], "optB88-vdW": [-0.14, 1.05, 3.3, 5.1, 6.3], "RPBE": [-0.1, 1.05, 3.3, 5.0, 6.3], "bonds_at_the_saddle": "C–H 1.39 Å", "log10_prefactor": 14.3}, {"step": "2 H* → H2*, with no saddle by assumption", "times": "9", "note": "Many starts of H2* fell apart as they relaxed on the learned potential PET-MAD, so the simulation lets it split and rejoin with no saddle, beside any path that has one. DFT didn't test that.", "reaction_energy_eV": {"rev-vdW-DF2": 1.01, "r²SCAN+rVV10": 1.13, "optB88-vdW": 0.99, "RPBE": 0.95}}, {"step": "H2* → H2(g)", "times": "9", "rev-vdW-DF2": [0.4, 0.4, 10.5, 11.1, 11.6], "r²SCAN+rVV10": [0.49, 0.49, 9.5, 10.3, 10.9], "optB88-vdW": [0.35, 0.35, 11.0, 11.6, 11.9], "RPBE": [0.21, 0.21, 12.6, 12.8, 13.0], "log10_prefactor": 14.7}, {"step": "Mo* → Mo(s)", "reaction_energy_eV": {"rev-vdW-DF2": -1.12, "r²SCAN+rVV10": -1.18, "optB88-vdW": -1.03, "RPBE": -0.99}}]}, {"dose": "N2H4", "sum": "6 N2H4(g) + 6 C2* → 12 HCN(g) + 6 H2(g)", "steps": [{"step": "N2H4(g) → N2H4*", "times": "6", "rev-vdW-DF2": [-1.73, 0.0, 5.2, 5.1, 5.1], "r²SCAN+rVV10": [-1.88, 0.0, 5.2, 5.1, 5.1], "optB88-vdW": [-1.71, 0.0, 5.2, 5.1, 5.1], "RPBE": [-0.91, 0.0, 5.2, 5.1, 5.1]}, {"step": "N2H4* → NH2NH* + H*", "times": "6", "rev-vdW-DF2": [-1.25, 0.58, 8.2, 9.0, 9.6], "r²SCAN+rVV10": [-1.34, 0.59, 8.1, 8.9, 9.5], "optB88-vdW": [-1.24, 0.63, 7.7, 8.6, 9.2], "RPBE": [-1.12, 0.69, 7.0, 8.0, 8.7], "bonds_at_the_saddle": "N–H 1.30 Å", "log10_prefactor": 14.1}, {"step": "NH2NH* → NHNH* + H*", "times": "6", "rev-vdW-DF2": [-0.79, 0.97, 5.1, 6.6, 7.6], "r²SCAN+rVV10": [-0.88, 1.0, 4.8, 6.3, 7.4], "optB88-vdW": [-0.76, 1.02, 4.6, 6.1, 7.3], "RPBE": [-0.65, 1.1, 3.8, 5.5, 6.7], "bonds_at_the_saddle": "N–H 1.45 Å", "log10_prefactor": 15.1}, {"step": "NHNH* → 2 NH*", "times": "6", "rev-vdW-DF2": [-2.44, 0.22, 11.5, 11.9, 12.1], "r²SCAN+rVV10": [-2.61, 0.25, 11.3, 11.7, 12.0], "optB88-vdW": [-2.48, 0.2, 11.8, 12.1, 12.3], "RPBE": [-2.42, 0.23, 11.4, 11.8, 12.1], "bonds_at_the_saddle": "N–N 1.80 Å", "log10_prefactor": 13.9}, {"step": "C2* → 2 C*", "times": "6", "rev-vdW-DF2": [0.13, 1.78, -5.2, -2.0, 0.3], "r²SCAN+rVV10": [0.1, 1.82, -5.6, -2.3, 0.1], "optB88-vdW": [0.21, 1.78, -5.1, -1.9, 0.4], "RPBE": [0.35, 1.74, -4.7, -1.5, 0.7], "bonds_at_the_saddle": "C–C 2.06 Å", "log10_prefactor": 13.7}, {"step": "NH* → H* + N*", "times": "12", "rev-vdW-DF2": [-0.2, 1.16, 2.6, 4.5, 5.9], "r²SCAN+rVV10": [-0.25, 1.21, 2.1, 4.1, 5.5], "optB88-vdW": [-0.2, 1.22, 2.0, 4.0, 5.4], "RPBE": [-0.2, 1.19, 2.4, 4.3, 5.7], "bonds_at_the_saddle": "N–H 1.30 Å", "log10_prefactor": 14.8}, {"step": "C* + N* → CN*", "times": "12", "rev-vdW-DF2": [0.51, 1.96, -7.7, -4.1, -1.5], "r²SCAN+rVV10": [0.58, 2.09, -9.1, -5.2, -2.5], "optB88-vdW": [0.52, 1.95, -7.5, -4.0, -1.4], "RPBE": [0.43, 1.84, -6.4, -3.0, -0.6], "bonds_at_the_saddle": "C–N 1.88 Å", "log10_prefactor": 13.2}, {"step": "CN* + H* → HCN*", "times": "12", "rev-vdW-DF2": [0.12, 1.24, 0.5, 2.8, 4.4], "r²SCAN+rVV10": [0.18, 1.32, -0.4, 2.1, 3.8], "optB88-vdW": [0.11, 1.25, 0.4, 2.7, 4.3], "RPBE": [0.08, 1.24, 0.5, 2.8, 4.4], "bonds_at_the_saddle": "C–H 1.65 Å", "log10_prefactor": 13.7}, {"step": "HCN* → HCN(g)", "times": "12", "rev-vdW-DF2": [3.36, 3.36, -18.3, -12.1, -7.8], "r²SCAN+rVV10": [3.65, 3.65, -21.4, -14.7, -10.0], "optB88-vdW": [3.23, 3.23, -16.9, -11.0, -6.8], "RPBE": [2.58, 2.58, -9.9, -5.2, -1.9], "log10_prefactor": 17.4}, {"step": "2 H* → H2*, with no saddle by assumption", "times": "6", "values": "as above"}, {"step": "H2* → H2(g)", "times": "6", "values": "as above"}]}]}, "competing_reactions": {"fastest_steps_of_each_reactant_and_ligand": {"Mo(CH2CHCHCH2)3*": [{"step": "Mo(CH2CHCHCH2)3* → Mo(CH2CHCHCH2)2(CH2CHCCH2)* + H*", "values": "as above"}, {"step": "Mo(CH2CHCHCH2)3* → Mo(CH2CHCHCH2)2* + CH2CHCHCH2*", "rev-vdW-DF2": [-0.17, 0.88, 4.5, 6.1, 7.3], "r²SCAN+rVV10": [-0.2, 0.94, 3.8, 5.6, 6.8], "optB88-vdW": [-0.26, 0.84, 4.9, 6.5, 7.6], "RPBE": [-0.35, 0.78, 5.6, 7.0, 8.0], "bonds_at_the_saddle": "Mo–C 3.18 Å", "log10_prefactor": 13.9}, {"step": "Mo(CH2CHCHCH2)3* → Mo(CH2CHCHCH2)3(g)", "rev-vdW-DF2": [6.94, 6.94, -58.4, -44.8, -35.3], "r²SCAN+rVV10": [7.72, 7.72, -66.8, -51.7, -41.1], "optB88-vdW": [6.38, 6.38, -52.4, -39.8, -31.0], "RPBE": [3.65, 3.65, -23.3, -15.8, -10.6], "log10_prefactor": 16.2}], "N2H4*": [{"step": "N2H4* → 2 NH2*", "rev-vdW-DF2": [-2.65, 0.28, 11.2, 11.6, 11.9], "r²SCAN+rVV10": [-2.78, 0.39, 10.0, 10.7, 11.1], "optB88-vdW": [-2.7, 0.24, 11.6, 12.0, 12.2], "RPBE": [-2.57, 0.27, 11.3, 11.7, 12.0], "bonds_at_the_saddle": "N–N 1.79 Å", "log10_prefactor": 14.1}, {"step": "N2H4* → NH2NH* + H*", "values": "as above"}, {"step": "N2H4* → N2H4(g)", "rev-vdW-DF2": [1.73, 1.73, -0.6, 2.5, 4.6], "r²SCAN+rVV10": [1.88, 1.88, -2.1, 1.2, 3.5], "optB88-vdW": [1.71, 1.71, -0.3, 2.6, 4.7], "RPBE": [0.91, 0.91, 8.2, 9.7, 10.7], "log10_prefactor": 17.7}], "CH2CHCHCH2*": [{"step": "CH2CHCHCH2* → CH2CHCCH2* + H*", "rev-vdW-DF2": [-0.56, 0.35, 10.6, 11.1, 11.4], "r²SCAN+rVV10": [-0.62, 0.37, 10.4, 10.9, 11.3], "optB88-vdW": [-0.55, 0.38, 10.3, 10.8, 11.2], "RPBE": [-0.54, 0.38, 10.3, 10.8, 11.2], "bonds_at_the_saddle": "C–H 1.64 Å", "log10_prefactor": 14.2}, {"step": "CH2CHCHCH2* → CH2CHCHCH2(g)", "rev-vdW-DF2": [2.9, 2.9, -13.1, -7.6, -3.7], "r²SCAN+rVV10": [3.27, 3.27, -17.0, -10.8, -6.5], "optB88-vdW": [2.67, 2.67, -10.7, -5.6, -2.0], "RPBE": [1.49, 1.49, 1.9, 4.8, 6.8], "log10_prefactor": 17.9}]}, "the_precursor_alone": {"about": "One dose and purge of the precursor on the clean face at 400 °C, in rev-vdW-DF2's simulation.", "gases_given_off_less_taken_up_per_nm2": {"H2(g)": 11, "Mo(CH2CHCHCH2)3(g)": -1.2, "CH2CHCHCH2(g)": 0.034}, "left_on_each_nm2": {"C2*": 6.7, "C*": 0.86}, "one_of_its_routes": "Mo(CH2CHCHCH2)3(g) → Mo(s) + 9 H2(g) + 6 C2*", "steps": [{"step": "Mo(CH2CHCHCH2)3(g) → Mo(CH2CHCHCH2)3*", "values": "as above"}, {"step": "Mo(CH2CHCHCH2)3* → Mo(CH2CHCHCH2)2(CH2CHCCH2)* + H*", "values": "as above"}, {"step": "Mo(CH2CHCHCH2)2(CH2CHCCH2)* → Mo(CH2CHCHCH2)2* + CH2CHCCH2*", "values": "as above"}, {"step": "Mo(CH2CHCHCH2)2* → Mo(CH2CHCHCH2)(CH2CHCCH2)* + H*", "values": "as above"}, {"step": "Mo(CH2CHCHCH2)(CH2CHCCH2)* → Mo(CH2CHCHCH2)* + CH2CHCCH2*", "values": "as above"}, {"step": "Mo(CH2CHCHCH2)* → Mo* + CH2CHCHCH2*", "rev-vdW-DF2": [0.05, 0.66, 5.9, 7.2, 8.2], "r²SCAN+rVV10": [0.04, 0.72, 5.4, 6.8, 7.8], "optB88-vdW": [0.04, 0.56, 7.0, 8.1, 8.9], "RPBE": [0.0, 0.56, 7.0, 8.2, 9.0], "bonds_at_the_saddle": "Mo–C 2.94 Å", "log10_prefactor": 13.1}, {"step": "CH2CHCHCH2* → CH2CHCCH2* + H*", "values": "as above"}, {"step": "CH2CHCCH2* → CH2CHCCH* + H*", "times": "3", "values": "as above"}, {"step": "CH2CHCCH* → CHCHCCH* + H*", "times": "3", "values": "as above"}, {"step": "CHCHCCH* → C2H2* + CHC*", "times": "3", "values": "as above"}, {"step": "C2H2* → CHC* + H*", "times": "3", "values": "as above"}, {"step": "CHC* → C2* + H*", "times": "6", "values": "as above"}, {"step": "2 H* → H2*, with no saddle by assumption", "times": "9", "values": "as above"}, {"step": "H2* → H2(g)", "times": "9", "values": "as above"}, {"step": "Mo* → Mo(s)", "values": "as above"}]}, "by_thermodynamics": {"about": "Each reactant's most favourable overall reaction by itself or with the film, whatever its rate, among the calculated solids and this network's gases, by rev-vdW-DF2's free energy at 300 °C.", "Mo(CH2CHCHCH2)3": {"reaction": "23 Mo(s) + Mo(CH2CHCHCH2)3(g) → 12 Mo2C(s) + 9 H2(g)", "electronic energy, and free energy at 200, 300 and 400 °C with each gas at 1 bar, in eV": {"rev-vdW-DF2": [-8.27, -14.92, -15.85, -16.83], "r²SCAN+rVV10": [-6.87, -13.52, -14.46, -15.43], "optB88-vdW": [-7.61, -14.26, -15.19, -16.16], "RPBE": [-5.24, -11.89, -12.82, -13.8]}, "agreement": "The functionals agree on the sign at 300 °C, where they differ by up to 3.03 eV, or 21% of its mean size."}, "N2H4": {"reaction": "4 Mo(s) + N2H4(g) → 2 Mo2N(s) + 2 H2(g)", "electronic energy, and free energy at 200, 300 and 400 °C with each gas at 1 bar, in eV": {"rev-vdW-DF2": [-2.49, -3.43, -3.52, -3.62], "r²SCAN+rVV10": [-2.29, -3.23, -3.32, -3.42], "optB88-vdW": [-2.59, -3.53, -3.63, -3.73], "RPBE": [-1.28, -2.22, -2.32, -2.42]}, "agreement": "The functionals agree on the sign at 300 °C, where they differ by up to 1.31 eV, or 41% of its mean size."}}, "decomposition_in_the_gas": {"method": "Single points in Gaussian bases in our DFT code, on PBE0-D3(BJ) structures, for the single steps that a search with the learned potential OrbMol-v2 found likeliest. Saddles have transition-state theory's rates, and bonds that break without one a ceiling, from rejoining at every collision. The rates are for 10 Pa of the vapour in 100 Pa of N2, and are forward ones alone, so less is lost where the products rejoin. Surfaces, chains and routes of several steps aren't counted, and can be far faster. Against 5 measured rates of silanes' and aluminium alkyls' eliminations at high pressure, the rates were off by a mean factor of 18.1 in ωB97M-V, 19.8 in PBE0-D3(BJ) and 86.0 in r²SCAN-D4. As free-energy barriers, in ωB97M-V, 8 differences between them of over 0.2 eV (0.68 on average) were 29% off, and 100% had the right sign. So ωB97M-V missed our pass mark (tenfold, with differences under 50% off and 85% right in sign). No transition metal's rate was checked, nor the slowing at low pressure. These rates aren't in the simulation.", "Mo(CH2CHCHCH2)3": {"fastest_at_400_°C": "Mo(CH2CHCHCH2)3 → Mo(CH2CHCHCH2)2 + CH2CHCHCH2", "doubts": ["Some of these results are doubtful; see the notes after them."], "log10 of a ceiling on the calculated channels' forward rate per second at 200, 300 and 400 °C": {"ωB97M-V": [4.3, 6.0, 6.5], "PBE0-D3(BJ)": [4.0, 5.9, 6.5], "r²SCAN-D4": [4.0, 5.9, 6.5], "ωB97M(2)": [-1.0, 2.9, 5.4], "CCSD(T)": [1.0, 4.5, 6.1]}, "notes_on_the_results": {"doubts": ["The fastest channel, Mo(CH2CHCHCH2)3 → Mo(CH2CHCHCH2)2 + CH2CHCHCH2, needs a change of spin, so its real rate may be lower by many powers of ten.", "ωB97M-V's energy of Mo(CH2CHCHCH2)3 → Mo(CH2CHCHCH2)2 + CH2CHCHCH2 is 32 kJ/mol below CCSD(T)'s 198 (both electronic), so the main value is unsure.", "The energy of Mo(CH2CHCHCH2)3 → Mo(CH2CHCHCH2)2 + CH2CHCHCH2 by ωB97M(2) lies 47 kJ/mol outside the other functionals' 165 to 169 (all electronic). Either side may be wrong."]}}, "N2H4": {"fastest_at_400_°C": "N2H4 → 2 NH2", "doubts": ["The total lacks N2H4 → NHNH + H2, which has no rate but may be faster."], "log10 of a ceiling on the calculated channels' forward rate per second at 200, 300 and 400 °C": {"ωB97M-V": [-16.7, -11.6, -8.0], "PBE0-D3(BJ)": [-16.1, -11.1, -7.6], "r²SCAN-D4": [-13.5, -9.0, -5.9], "ωB97M(2)": [-16.8, -11.7, -8.1], "CCSD(T)": [-15.6, -10.7, -7.3]}}}}, "simulated_growth": {"about": "Simulated every 25 °C. Growth is the metal's atoms a nm² in the last cycle, and counts from 0.15. It's unlimited, as in chemical vapour deposition, if it's over 30 or if a dose of the precursor by itself still deposits over a quarter as much after 200 to 1,900 s of it, on the shared steps, which lack any traps or routes that this cycle's add. That deposit may then still be changing, by tenfold or more. What one reactant deposits otherwise is named at about that share, and etching is a net loss of the metal. Such rates assume an endless supply of gas. Self-limited growth needn't be saturated, since the cycle may clear the residues that stop a reactant by itself. A window is where growth is self-limited, the metal's share of the deposit is within 9 at.% of the film's, the precursor doesn't go on depositing with its residues, and no foreign solid is named. One is named only if it's favoured at the end of every dose (in unlimited growth, of the precursor's), among the elements and the incomplete set of compounds, nearly all binary, that were calculated. The face also has to hold over one atom a nm² of each of its foreign elements, even if only in whole ligands, so a solid may be favoured within a window too. Of several, the one that gains most for each of its atoms is named, though another may be more stable. Wherever growth passed those tests as self-limited, up to five cycles were also run with the precursor's dose 100 times as long, and likewise with that of any co-reactant with Al or Zn. The precursor's part of a deposit is its metal, and that co-reactant's is all the rest. Unless that part was then under 4.5 atoms a nm², or under 7.5 times the usual growth, whole runs followed with the dose 10 and 100 times as long, and one that swings gives its mean. A rise from one length to the next is steep if each usual dose's length adds over 0.15 atoms a nm², and over a quarter of the usual growth. Growth doesn't count as self-limited where that part passes 45 atoms a nm² (80 for the precursor on a metal, with a co-reactant of Si or B, or with one of Al or Zn where the precursor alone deposits under 0.15) with or after a steep rise, even if it then levels off. Where the hundredfold dose gave under 45, but over 13.5 and over 22.5 times the usual growth, a dose 1,000 times as long was run too, which counts only if its own rise is steep. All those runs start from the clean face, which a longer dose can poison sooner, so a rise can be missed. The amounts are given up to 400 °C, and not for the further runs. All four functionals put every checked deposition from a halide, a carbonyl or RuO4 too far uphill, by about half of its enthalpy's mean size, so a lack of growth, or etching, may be false even where they agree.", "doubt": "As the precursor lands, a ligand already lets go of much of its hold on the metal, so its binding includes that, and its first barriers aren't those of the whole molecule. Whether a search finds such a form is partly chance, and can make similar precursors' binding differ by over 2 eV. The precursor's carbon has no sink in the model's main runs, so any that stays shuts the face, and limits the growth by assumption. A lack of deposition by the precursor alone, or a window's upper end, is therefore no sign that it's stable. In the other limit, if its carbon can also become graphite with no barrier, which may be too easy, the precursor alone first goes on depositing at 125 °C in rev-vdW-DF2. Only bare C atoms and chains become graphite, so any other fragments can jam the face, and delay that by over 100 K. Near or below the simulated amounts of NH* and N*, DFT's layers rebuild the face or react, so their saturation is unsure, and a real face may go on reacting.", "rev-vdW-DF2": {"outcomes": {"50 to 175 °C": "no growth of Mo, with solid MoN favoured", "200 to 375 °C": "no growth of Mo, with solid C favoured", "400 to 425 °C": "self-limited growth, with solid C favoured", "450 to 650 °C": "self-limited growth, with solid MoC favoured"}, "°C": [100, 150, 200, 250, 300, 350, 400], "Mo in a cycle": [0, 0, 0, 0, 0, 0.043, 0.31], "Mo from the precursor alone, with no sink for its carbon": [0.028, 0, 0, 0, 0, 0, 0], "Mo from the precursor alone, if its residues can form solids, and its carbon graphite, with no barrier": [0.13, 3.5, 5.6, 1800, 140000, 130000, 130000], "C left in broken ligands by its first dose": [9.1, 14, 14, 14, 14, 14, 14], "at_375_°C_where_the_cycles_give_no_growth": {"left_on_each_nm2": {"N*": 10, "CN*": 4.1, "C2*": 2.8, "C*": 0.51}, "most_limiting_step": "HCN* → HCN(g), in the dose and purge of N2H4. Its barrier on the bare face is 3.36 eV. Made ten times faster both ways, it raises the growth a few cycles later from 0.13 to 0.45, the most of 27 tried that pile up no residue. Over the last 20 of 200 more cycles the mean growth is 0.45 with that haste, and 0.13 without."}}, "r²SCAN+rVV10": {"outcomes": {"50 °C": "no growth of Mo, with solid MoC favoured", "75 to 200 °C": "no growth of Mo, with solid MoN favoured", "225 to 325 °C": "no growth of Mo, with solid C favoured", "350 °C": "no growth of Mo, with solid MoN favoured", "375 °C": "no growth of Mo, with solid MoC favoured", "400 to 425 °C": "no growth of Mo, with solid C favoured", "450 to 475 °C": "self-limited growth, with solid C favoured", "500 to 650 °C": "self-limited growth, with solid MoC favoured"}, "°C": [100, 150, 200, 250, 300, 350, 400], "Mo in a cycle": [0, 0, 0, 0, 0, 0, 0.035], "Mo from the precursor alone, with no sink for its carbon": [0, 0, 0, 0, 0, 0, 0], "Mo from the precursor alone, if its residues can form solids, and its carbon graphite, with no barrier": [0, 3.4, 3.5, 8.1, 1800, 130000, 130000], "C left in broken ligands by its first dose": [8.7, 11, 14, 14, 14, 14, 14], "at_400_°C_where_the_cycles_give_no_growth": {"left_on_each_nm2": {"N*": 11, "CN*": 6.7, "C2*": 0.4, "C*": 0.094}, "most_limiting_step": "HCN* → HCN(g), in the dose and purge of N2H4. Its barrier on the bare face is 3.65 eV. Made ten times faster both ways, it raises the growth a few cycles later from 0.035 to 0.24, the most of 26 tried that pile up no residue. Over the last 20 of 200 more cycles the mean growth is 0.24 with that haste, and 0.035 without."}}, "optB88-vdW": {"outcomes": {"50 to 175 °C": "no growth of Mo, with solid MoN favoured", "200 to 350 °C": "no growth of Mo, with solid C favoured", "375 to 450 °C": "self-limited growth, with solid C favoured", "475 to 600 °C": "self-limited growth, with solid MoC favoured", "625 to 650 °C": "self-limited growth, with solid Mo2C favoured"}, "°C": [100, 150, 200, 250, 300, 350, 400], "Mo in a cycle": [0, 0, 0, 0, 0.0096, 0.11, 0.5], "Mo from the precursor alone, with no sink for its carbon": [0, 0, 0, 0, 0, 0, 0], "Mo from the precursor alone, if its residues can form solids, and its carbon graphite, with no barrier": [2.7, 3.7, 780, 15000, 120000, 130000, 130000], "still_changing_in_the_last_cycle": "300 °C", "C left in broken ligands by its first dose": [14, 14, 14, 14, 14, 14, 14], "at_350_°C_where_the_cycles_give_no_growth": {"left_on_each_nm2": {"N*": 9.7, "CN*": 3.8, "C2*": 3.0, "C*": 0.59}, "most_limiting_step": "HCN* → HCN(g), in the dose and purge of N2H4. Its barrier on the bare face is 3.23 eV. Made ten times faster both ways, it raises the growth a few cycles later from 0.11 to 0.29, the most of 27 tried that pile up no residue. Over the last 20 of 200 more cycles the mean growth is 0.29 with that haste, and 0.11 without."}}, "RPBE": {"outcomes": {"50 °C": "no growth of Mo, with solid Mo2C favoured", "75 to 150 °C": "no growth of Mo, with solid MoN favoured", "175 to 500 °C": "no growth of Mo, with solid C favoured", "525 to 650 °C": "self-limited growth, with solid Mo2C favoured"}, "°C": [100, 150, 200, 250, 300, 350, 400], "Mo in a cycle": [0, 0, 0, 0, 0, 0, 0.0096], "Mo from the precursor alone, with no sink for its carbon": [0, 0, 0, 0, 0, 0, 0], "Mo from the precursor alone, if its residues can form solids, and its carbon graphite, with no barrier": [4.9, 120, 2100, 20000, 110000, 130000, 130000], "C left in broken ligands by its first dose": [12, 12, 12, 12, 12, 12, 12], "at_400_°C_where_the_cycles_give_no_growth": {"left_on_each_nm2": {"N*": 8.0, "C2*": 5.7, "C*": 0.99}, "most_limiting_step": "N2H4* → NH2NH* + H*, in the dose and purge of N2H4. Its barrier on the bare face is 0.69 eV. Made ten times faster both ways, it raises the growth a few cycles later from 0.0096 to 0.036, the most of 30 tried that pile up no residue. Over the last 20 of 200 more cycles the mean growth is 0.036 with that haste, and 0.0096 without."}}, "rev-vdW-DF2, if every adsorbate crowds every other": {"50 to 75 °C": "no growth of Mo, with solid MoC favoured", "100 to 400 °C": "no growth of Mo, with solid C favoured", "425 °C": "no growth of Mo, with solid MoN favoured", "450 °C": "no growth of Mo, with solid C favoured", "475 to 550 °C": "self-limited growth, with solid C favoured", "575 °C": "self-limited growth, with solid Mo2N favoured", "600 to 650 °C": "self-limited growth"}}, "one_simulated_cycle": {"about": "Cycle 100 of rev-vdW-DF2's simulation at 400 °C, on each nm². Only the largest amounts are given.", "doses": [{"dose": "Mo(CH2CHCHCH2)3", "gases_given_off_less_taken_up": {"H2(g)": 1.8, "HCN(g)": 0.83, "N2(g)": 0.66, "Mo(CH2CHCHCH2)3(g)": -0.31, "CH2CHCHCH2(g)": 0.2}, "left_after_its_purge": {"N*": 9.1, "C2*": 5.1, "CN*": 1.6, "C*": 0.8}}, {"dose": "N2H4", "gases_given_off_less_taken_up": {"H2(g)": 8.9, "N2H4(g)": -5.0, "N2(g)": 2.9, "HCN(g)": 2.0}, "left_after_its_purge": {"N*": 9.2, "CN*": 3.6, "C2*": 3.1, "C*": 0.75}}]}, "simulated_window_up_to_400_°C": {"rev-vdW-DF2": "none", "r²SCAN+rVV10": "none", "optB88-vdW": "none", "RPBE": "none", "agreement": "No functional has one.", "rev-vdW-DF2, if every adsorbate crowds every other": "none", "self-limited growth, without the window's other conditions": {"rev-vdW-DF2": "400 °C", "r²SCAN+rVV10": "none", "optB88-vdW": "375 to 400 °C", "RPBE": "none"}}}